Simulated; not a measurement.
{"formula": "Tm4O4(BO3)Cl", "space_group": "P2_1/c", "property": "effective masses", "method": {"name": "r²SCAN without spin–orbit coupling or phonons, as the bare bands' conductivity masses, averaged over each edge's carriers at 300 K", "program": "Our DFT code and BoltzTraP2 26.3.1"}, "notes": ["A carrier's mass is the harmonic mean over directions.", "The distance to the next band is the least at one k-point, among the states within 0.1 eV of the edge.", "A density-of-states mass gives the effective density of states at 300 K, and can lie under the conductivity mass where a band isn't parabolic.", "Real 4f levels, which are left out, can lie within the gap, and then take the place of a band edge.", "Coordinates of k are in the reciprocal axes of the conventional cell.", "The remaining notes are on the crystal's structure and ground state.", "Tm is calculated as trivalent, with its 4f electrons held in the core, so their moment and levels are left out. Its PAW file is pslibrary's, regenerated with an added f projector that was set by agreement with VASP.", "Tm's empty 4f level may really lie below the conduction band, and narrow the gap.", "The gap in r²SCAN is usually too narrow, unless a real 4f level lies inside it."], "caution": "Some of these results are doubtful; see the notes after them.", "structure": {"cell": {"a": 8.403, "b": 7.875, "c": 11.953, "beta": 118.92}, "sites": [["Tm", "4e", 0.0677, 0.1403, 0.4184], ["Tm", "4e", 0.0722, 0.6169, 0.4067], ["Tm", "4e", 0.295, 0.1239, 0.7768], ["Tm", "4e", 0.3178, 0.6147, 0.7778], ["B", "4e", 0.3701, 0.1317, 0.0859], ["O", "4e", 0.04, 0.1226, 0.5971], ["O", "4e", 0.0765, 0.6205, 0.5928], ["O", "4e", 0.1809, 0.1176, 0.2825], ["O", "4e", 0.1874, 0.6374, 0.2716], ["O", "4e", 0.2705, 0.1091, 0.9559], ["O", "4e", 0.3869, 0.2072, 0.6334], ["O", "4e", 0.4415, 0.5022, 0.6674], ["Cl", "4e", 0.3802, 0.6552, 0.0293]], "relaxed_in": "r²SCAN", "starting_structure": "a calculated one from the Materials Project"}, "values": {"electron_mass_mₑ": 4.4, "electron_masses_by_direction_mₑ": {"along b": 2.1, "at 12° from the normal to the ab plane": 7.9, "at 12° from a": 14}, "electron_density_of_states_mass_mₑ": 6.8, "effective_density_of_conduction_states_at_300_K_per_cm3": 4.4e+20, "conduction_bottom_at": "near k = (0.42, 0, −0.53)", "distance_to_the_next_conduction_band_eV": 0.0, "hole_mass_mₑ": 7.1, "hole_masses_by_direction_mₑ": {"along b": 4.9, "at 8° from the normal to the ab plane": 6.4, "at 8° from a": 17}, "hole_density_of_states_mass_mₑ": 5.8, "effective_density_of_valence_states_at_300_K_per_cm3": 3.5e+20, "valence_top_at": "Γ", "distance_to_the_next_valence_band_eV": 0.0}, "ground_state": {"method": "r²SCAN", "program": "our DFT code", "energy_above_hull_meV_per_atom": 2, "magnetic_order_without_4f_moments": "none"}, "notes_on_the_results": {"notes": ["HSE06 puts the conduction bottom at Γ, so the electrons' masses may differ from these."], "on_the_method": {"known_error": "We have no test on bands as narrow as its electrons' and holes', whose masses depend strongly on the functional, and whose real carriers often hop as small polarons."}}, "run_times": {"this_property": ["Our DFT code, r²SCAN single point with band energies, 7 runs (52 atoms, 18 k-points): from 12 s (bands at 1 k-point) to 2.5 min (bands at 320 k-points) on 16 vCPUs (AMD EPYC), summing to 9.2 min.", "BoltzTraP2, band interpolation and Boltzmann transport (52 atoms, 14 bands, 459 irreducible k-points): 12 s on 4 vCPUs (AMD EPYC).", "Together these used 2.5 vCPU-hours."]}}